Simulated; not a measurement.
{"property": "hyperfine couplings of a paramagnetic defect, as ESR and ENDOR would see them", "host": "α-Al₂O₃", "formula": "Al2O3", "defect": "vanadium (V, which isn't a vacancy) on a site of Al", "symbol": "V_Al", "charge": -1, "spin_S": "3/2", "method": "Every coupling is calculated by DFT, and not measured, in the plane-wave PAW program VASP 6.6.1 (a patched build), with the tensors as in Szász, Hornos, Marsman and Gali (Phys. Rev. B 88, 075202). Each is under its method's name: the screened hybrid HSE06; DD-PBE0, an unscreened hybrid with a share of 1/ε∞ = 0.322 of exact exchange (with ε∞ from r²SCAN in our DFT code); the meta-GGA r²SCAN; or the GGA PBEsol. With less exact exchange a trapped carrier tends to spread further. The cell has 190 sites, on r²SCAN's lattice from our DFT code, with the Γ point alone, a cutoff of 400 eV and the PAW files Al_GW, O and V_pv. The starting structure and the spin came from an earlier search over sites, shapes and spins, in r²SCAN and HSE06 in our DFT code. HSE06 relaxed it at that spin, aiming at forces under 0.05 eV/Å. Each method was then made self-consistent at that one structure and spin, from HSE06's orbitals. The contact term includes VASP's perturbative term for the core's polarisation at O and V, which VASP finds with a GGA's potential in every method. It leaves out the frozen core's polarisation at Al. No zero-field splitting is given, since this method can't give one for spins on heavier atoms or on separate anions. The calculation is scalar-relativistic, with no spin–orbit coupling, and so has no g shift and no orbital term. It has no vibrations either. Nuclear spins, moments and abundances are from EasySpin's table, after Stone (IAEA INDC(NDS)-0658 and 0650). For V the quadrupole moment is from Stone's later table (INDC(NDS)-0833).", "lab_check": "For transition-metal guests' own nuclei, the method missed its check against 28 measured couplings: HSE06's median error in a coupling's size was 39%, with 8 within 30%. DD-PBE0's was 39%, r²SCAN's 51% and PBEsol's 48%. Even the 16 d³ and d⁵ ions of V to Fe, which have little orbital moment, were all too small in size in HSE06, by 30 to 57%. The 5 d⁷ and d⁸ ions of Co, Ni and Cu, whose orbital term is left out, were all too large, by 15 to 216%. For nuclei other than transition-metal guests' own, the method passed its check against 73 measured couplings of 45 centres: HSE06's median error in a coupling's size was 7%, with 65 within 30%. DD-PBE0's was 7%, r²SCAN's 10% and PBEsol's 19%. HSE06's median error in 16 measured quadrupole couplings' sizes was 8%, and 58 of 71 centres had the point group of their source's model. Signs weren't checked, and many of the measured values were read from abstracts or from others' tables. Another 8 measured centres have no finished calculation.", "known_error": "In tests in HSE06 on a few centres, the largest coupling of the atom with the most spin changed by up to 7% in a cell twice as large (5 centres, in SiC, AlN, Si₃N₄ and HfO₂), by up to 3% with a higher cutoff and finer grids (9 centres), and by under 1% when relaxed further (10). In the first two of those tests, weaker couplings changed by up to 11% and 6%. All of those were at the Γ point. For five more centres in smaller cells of InGaZnO₄, In₂O₃ and ZnO, three of them at a mean-value point, the higher cutoff and finer grids changed none by over 4%. In narrower gaps the spin reaches further, and the errors are larger: for Se⁺ in Si, in PBEsol, 512 sites on a mesh changed the nearest Si's coupling by about 20%, and a weaker one by over a factor of two. Each PAW file was tested on a few small radicals or free ions, against all-electron X2C in PySCF in the same functional, with the coupling's operator by our own code. Each isotope below has VASP's error in a for the worst test with s-like spin, and for the worst with pure p or d spin, whose a comes from polarisation alone, where there was such a test. Those errors are percentages of the all-electron HSE06 value, and a positive one lies on the side away from zero. With p or d spin, much of r²SCAN's and PBEsol's difference from HSE06 in a is this error in the core's treatment, so b and the atoms' spins compare the functionals more fairly. The field gradients weren't tested in that way. Quadrupole couplings of B, Zn, Ga, Ge and In may be somewhat off. Searching 47 defects again, with three times the random moves, found a state that was over 0.1 eV lower at 5 of their 154 stable charges (3%), all in oxides.", "definitions": "Couplings are for H = S·A·I, with the state's whole spin S, and include the sign of the isotope's magnetic moment. The isotropic part a is the contact term. The axial part b is half of the dipolar principal value of largest size, so an axial tensor has a + 2b along its axis and a − b across it. At g = 2, 28.0 MHz splits a line by 1 mT. Vzz is the electric field gradient's principal value of largest size, and η is |Vxx − Vyy|/|Vzz|. In the methods other than HSE06, b and Vzz are from the principal values whose axes lie nearest to HSE06's. An atom's spin is the net spin, in electrons, of all the space that is nearer to it than to any other atom, so a vacancy's is shared among its neighbours. The parts by angular momentum are those within its PAW sphere, which misses much of a diffuse orbital and can take in some of a neighbour's. Places are in Å from the defect's middle. They and the axes are in the Cartesian frame of the primitive cell below. A small v is a vacancy.", "notes": ["Spin lies in the d shell of V. Except in high-spin d⁵ and octahedral d³, the missing orbital term can change its couplings by up to a factor of three, or even their sign.", "The quadrupole coupling of Al may be somewhat too small, through its PAW file."], "structure_in_HSE06": {"in_words": "One V lies on a 6-fold site of Al, with 6 O at 2.03 to 2.08 Å and 1 Al at 2.63 Å.", "atoms_as_element_x_y_z_spin": ["V 0.00 0.00 0.00 2.65", "O -1.03 -1.51 0.89 0.06", "O -0.79 1.64 0.89 0.06", "O 1.82 -0.13 0.89 0.06", "O -1.53 -0.02 -1.41 0.04", "O 0.75 1.34 -1.41 0.04", "O 0.79 -1.31 -1.41 0.04"]}, "spin_on_all_atoms_by_element": {"HSE06": {"Al": 0.05, "O": 0.3, "V": 2.65}, "DD-PBE0": {"Al": 0.04, "O": 0.29, "V": 2.66}, "r²SCAN": {"Al": 0.05, "O": 0.32, "V": 2.63}, "PBEsol": {"Al": 0.07, "O": 0.36, "V": 2.57}}, "isotopes": {"⁵¹V": {"I": "7/2", "γ/2π_MHz/T": 11.213, "Q_barn": -0.052, "natural_abundance_percent": 99.75, "tests_on_radicals": {"with pure d spin": {"all_electron_a_in_HSE06_MHz": -278, "VASP's_error_percent": {"HSE06": 1, "PBEsol": 5}}}}, "²⁷Al": {"I": "5/2", "γ/2π_MHz/T": 11.103, "Q_barn": 0.1466, "natural_abundance_percent": 100.0, "tests_on_radicals": {"with s-like spin": {"all_electron_a_in_HSE06_MHz": 640, "VASP's_error_percent": {"HSE06": -1, "r²SCAN": -5, "PBEsol": 0}}, "with pure p spin": {"all_electron_a_in_HSE06_MHz": -118, "VASP's_error_percent": {"HSE06": 4, "r²SCAN": 11, "PBEsol": -4}}, "VASP's_error_in_b_in_HSE06_percent": 0}}, "¹⁷O": {"I": "5/2", "γ/2π_MHz/T": -5.774, "Q_barn": -0.0256, "natural_abundance_percent": 0.038, "tests_on_radicals": {"with s-like spin": {"all_electron_a_in_HSE06_MHz": -275, "VASP's_error_percent": {"HSE06": 3, "r²SCAN": 15, "PBEsol": 6}}, "with pure p spin": {"all_electron_a_in_HSE06_MHz": -58.8, "VASP's_error_percent": {"HSE06": 5, "r²SCAN": 69, "PBEsol": 19}}, "VASP's_error_in_b_in_HSE06_percent": 2}}}, "about_the_shells": "No symmetry was imposed on the runs. The approximate point group has those of the crystal's operations that keep the nearby atoms within 0.07 Å (0.2 Å in a flexible network, if its bonds match), and the main spins and their couplings within 15%, in HSE06 or on a mesh if one was run. Spins and tensors are averaged over it, since the supercell and its k-point often have less symmetry than the defect. Where they split like nuclei by more than that, the group found is too low. A shell is the nuclei of one element that lie about as far from the defect's middle and whose principal values match within about 5% of the largest, by symmetry or by chance. Its values are their mean, and its place, neighbours and axis are those of one of them. Only the defect's own atoms, those with the most spin and the most strongly coupled are given, and none that lies nearly as close to the defect's image in the next cell. The values are for one frozen structure, whose spin can be gathered on fewer atoms than ESR finds. A real centre that hops or tunnels between like distortions shows their average, and one on another of the host's sites may differ.", "approximate_point_group": "C3", "shells": [{"nucleus": "⁵¹V", "count": 1, "role": "the defect's own and the one with the most spin in HSE06", "place_Å": "0.00 0.00 0.00", "neighbours": "6 O at 2.03 to 2.08 Å", "spin_on_each_atom": {"HSE06": 2.65, "DD-PBE0": 2.663, "r²SCAN": 2.627, "PBEsol": 2.57}, "spin_in_its_sphere_in_HSE06": {"s": 0.014, "p": 0.02, "d": 2.607}, "isotropic_a_MHz": {"HSE06": -131, "DD-PBE0": -137, "PBEsol": -116}, "core's_part_of_a_in_HSE06_MHz": -224, "axial_b_MHz": {"HSE06": 1.05, "DD-PBE0": 1.06, "r²SCAN": 0.67, "PBEsol": 1.0}, "principal_values_in_HSE06_MHz": [-132, -132, -129], "axis_of_b_in_HSE06": "0.00 0.00 1.00", "quadrupole_coupling_eQVzz/h_MHz": {"HSE06": -0.66, "DD-PBE0": -0.68, "r²SCAN": -0.76, "PBEsol": -0.57}, "η_in_HSE06": 0.0}, {"nucleus": "²⁷Al", "count": 3, "place_Å": "-0.02 2.76 2.16", "from_the_nearest_atom_with_the_most_spin_Å": 3.51, "neighbours": "6 O at 1.86 to 1.99 Å", "spin_on_each_atom": {"HSE06": 0.003, "DD-PBE0": 0.003, "r²SCAN": 0.003, "PBEsol": 0.004}, "spin_in_its_sphere_in_HSE06": {"s": 0.001, "p": 0.001, "d": 0.001}, "isotropic_a_MHz": {"HSE06": 4.12, "DD-PBE0": 3.79, "r²SCAN": 4.64, "PBEsol": 5.92}, "axial_b_MHz": {"HSE06": 0.61, "DD-PBE0": 0.6, "r²SCAN": 0.62, "PBEsol": 0.63}, "principal_values_in_HSE06_MHz": [5.34, 3.54, 3.49], "axis_of_b_in_HSE06": "0.10 0.77 0.63", "quadrupole_coupling_eQVzz/h_MHz": {"HSE06": -5.26, "DD-PBE0": -5.31, "r²SCAN": -5.07, "PBEsol": -5.06}, "η_in_HSE06": 0.33}, {"nucleus": "²⁷Al", "count": 3, "place_Å": "-2.39 1.38 1.68", "from_the_nearest_atom_with_the_most_spin_Å": 3.23, "neighbours": "6 O at 1.80 to 2.00 Å", "spin_on_each_atom": {"HSE06": 0.003, "DD-PBE0": 0.003, "r²SCAN": 0.003, "PBEsol": 0.004}, "spin_in_its_sphere_in_HSE06": {"s": 0.001, "p": 0.001, "d": 0.001}, "isotropic_a_MHz": {"HSE06": 3.61, "DD-PBE0": 3.36, "r²SCAN": 4.0, "PBEsol": 4.97}, "axial_b_MHz": {"HSE06": 0.61, "DD-PBE0": 0.61, "r²SCAN": 0.6, "PBEsol": 0.59}, "principal_values_in_HSE06_MHz": [4.82, 3.1, 2.9], "axis_of_b_in_HSE06": "0.80 -0.30 -0.51", "quadrupole_coupling_eQVzz/h_MHz": {"HSE06": -4.42, "DD-PBE0": -4.47, "r²SCAN": -4.25, "PBEsol": -4.24}, "η_in_HSE06": 0.63}, {"nucleus": "²⁷Al", "count": 3, "place_Å": "-2.39 1.38 -2.18", "from_the_nearest_atom_with_the_most_spin_Å": 3.52, "neighbours": "6 O at 1.81 to 1.98 Å", "spin_on_each_atom": {"HSE06": 0.002, "DD-PBE0": 0.002, "r²SCAN": 0.003, "PBEsol": 0.003}, "spin_in_its_sphere_in_HSE06": {"s": 0.001, "p": 0.001}, "isotropic_a_MHz": {"HSE06": 3.25, "DD-PBE0": 2.96, "r²SCAN": 3.78, "PBEsol": 4.98}, "axial_b_MHz": {"HSE06": 0.55, "DD-PBE0": 0.55, "r²SCAN": 0.55, "PBEsol": 0.56}, "principal_values_in_HSE06_MHz": [4.35, 2.74, 2.67], "axis_of_b_in_HSE06": "0.64 -0.46 0.62", "quadrupole_coupling_eQVzz/h_MHz": {"HSE06": -3.78, "DD-PBE0": -3.82, "r²SCAN": -3.62, "PBEsol": -3.59}, "η_in_HSE06": 0.67}, {"nucleus": "¹⁷O", "count": 3, "place_Å": "-0.79 1.64 0.89", "from_the_nearest_atom_with_the_most_spin_Å": 2.03, "neighbours": "3 Al at 1.80 to 1.92 Å and 1 V at 2.03 Å", "spin_on_each_atom": {"HSE06": 0.055, "DD-PBE0": 0.054, "r²SCAN": 0.059, "PBEsol": 0.064}, "spin_in_its_sphere_in_HSE06": {"s": -0.001, "p": 0.007}, "isotropic_a_MHz": {"HSE06": 1.9, "DD-PBE0": 1.8, "r²SCAN": -0.43, "PBEsol": 2.48}, "core's_part_of_a_in_HSE06_MHz": 0.58, "axial_b_MHz": {"HSE06": 0.84, "DD-PBE0": 0.79, "r²SCAN": 0.79, "PBEsol": 1.06}, "principal_values_in_HSE06_MHz": [3.59, 1.5, 0.61], "axis_of_b_in_HSE06": "-0.33 0.94 0.04", "quadrupole_coupling_eQVzz/h_MHz": {"HSE06": 2.15, "DD-PBE0": 2.17, "r²SCAN": 2.05, "PBEsol": 1.98}, "η_in_HSE06": 0.75}, {"nucleus": "²⁷Al", "count": 1, "place_Å": "0.00 0.00 -2.63", "from_the_nearest_atom_with_the_most_spin_Å": 2.63, "neighbours": "6 O at 1.88 to 1.96 Å", "spin_on_each_atom": {"HSE06": 0.006, "DD-PBE0": 0.005, "r²SCAN": 0.006, "PBEsol": 0.009}, "spin_in_its_sphere_in_HSE06": {"s": -0.001, "d": 0.002}, "isotropic_a_MHz": {"HSE06": -1.98, "DD-PBE0": -2.02, "r²SCAN": -1.89, "PBEsol": -1.13}, "axial_b_MHz": {"HSE06": 0.99, "DD-PBE0": 0.98, "r²SCAN": 0.99, "PBEsol": 1.03}, "principal_values_in_HSE06_MHz": [-2.97, -2.97, -0.01], "axis_of_b_in_HSE06": "0.00 0.00 1.00", "quadrupole_coupling_eQVzz/h_MHz": {"HSE06": 1.5, "DD-PBE0": 1.54, "r²SCAN": 1.35, "PBEsol": 1.32}, "η_in_HSE06": 0.0}, {"nucleus": "²⁷Al", "count": 3, "place_Å": "0.00 2.74 -0.48", "from_the_nearest_atom_with_the_most_spin_Å": 2.78, "neighbours": "6 O at 1.84 to 2.01 Å", "spin_on_each_atom": {"HSE06": 0.005, "DD-PBE0": 0.004, "r²SCAN": 0.005, "PBEsol": 0.008}, "spin_in_its_sphere_in_HSE06": {"p": -0.001, "d": 0.002}, "isotropic_a_MHz": {"HSE06": 1.16, "DD-PBE0": 1.01, "r²SCAN": 1.24, "PBEsol": 2.33}, "axial_b_MHz": {"HSE06": 0.84, "DD-PBE0": 0.83, "r²SCAN": 0.82, "PBEsol": 0.85}, "principal_values_in_HSE06_MHz": [2.83, 0.35, 0.29], "axis_of_b_in_HSE06": "-0.01 0.98 -0.18", "quadrupole_coupling_eQVzz/h_MHz": {"HSE06": 1.68, "DD-PBE0": 1.71, "r²SCAN": 1.61, "PBEsol": 1.58}, "η_in_HSE06": 0.68}, {"nucleus": "¹⁷O", "count": 3, "place_Å": "-1.53 -0.02 -1.41", "from_the_nearest_atom_with_the_most_spin_Å": 2.08, "neighbours": "3 Al at 1.81 to 1.96 Å and 1 V at 2.08 Å", "spin_on_each_atom": {"HSE06": 0.035, "DD-PBE0": 0.035, "r²SCAN": 0.037, "PBEsol": 0.04}, "spin_in_its_sphere_in_HSE06": {"p": 0.003}, "isotropic_a_MHz": {"HSE06": 0.91, "DD-PBE0": 0.92, "r²SCAN": -0.85, "PBEsol": 0.97}, "core's_part_of_a_in_HSE06_MHz": 0.24, "axial_b_MHz": {"HSE06": 0.61, "DD-PBE0": 0.57, "r²SCAN": 0.54, "PBEsol": 0.75}, "principal_values_in_HSE06_MHz": [2.12, 0.74, -0.15], "axis_of_b_in_HSE06": "0.32 0.26 0.91", "quadrupole_coupling_eQVzz/h_MHz": {"HSE06": 2.53, "DD-PBE0": 2.56, "r²SCAN": 2.38, "PBEsol": 2.28}, "η_in_HSE06": 0.65}], "agreement_between_methods": {"about": "Each is against HSE06. The overlap is 1 − Σ|s − s′|/Σ(|s| + |s′|) over all atoms, and is 1 where their spins are the same. The counts and the mean are over the shells above that have a principal value of 5 MHz or more in HSE06, and the mean is of the changes' sizes, in the principal value whose axis lies nearest to that of HSE06's largest.", "DD-PBE0": {"overlap_of_the_atoms'_spins": 1.0, "shells_with_the_same_sign_of_a": "2 of 2", "same_strongest_shell": true, "mean_change_in_the_largest_principal_value_percent": 6}, "r²SCAN": {"overlap_of_the_atoms'_spins": 0.99, "shells_with_the_same_sign_of_a": "2 of 2", "same_strongest_shell": true, "mean_change_in_the_largest_principal_value_percent": 15}, "PBEsol": {"overlap_of_the_atoms'_spins": 0.97, "shells_with_the_same_sign_of_a": "2 of 2", "same_strongest_shell": true, "mean_change_in_the_largest_principal_value_percent": 23}}, "host_crystal": {"space_group": "R-3c", "primitive_cell_Å": ["-4.7596 0.0000 0.0000", "2.3798 -4.1219 0.0000", "-2.3798 1.3740 4.3321"], "supercell_matrix": [[-2, -3, -1], [0, 2, -1], [3, 0, -1]], "nearest_image_Å": 12.7}, "run_times": ["a rough start in PBEsol or PBEsol+U, an HSE06 relaxation, and the couplings in HSE06 and then in the three other methods, in VASP (190 atoms): 4,897 s on 16 vCPUs (AMD EPYC)."]}